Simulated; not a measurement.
{"formula": "Sr2AgZn5", "space_group": "Cmcm", "property": "orbital make-up of the electronic states", "method": {"name": "r²SCAN, with Löwdin's projections of the states", "program": "our DFT code", "known_error": "In our tests on 61 crystals, our DFT code and VASP agreed within 0.05 eV on a centre and 1 point on a share nine times in ten, but another choice of orbitals often changes a share by 10 to 60% of itself, and typically moves a centre by 0.1 eV, or by 0.3 for an early metal's d and 0.7 for a metal's p."}, "notes": ["Our DFT code projects the states on free atoms' orbitals, made orthogonal by Löwdin's method, and our own script averages over energy, so counts and shares are approximate.", "A shell's centre is the mean energy of the middle 80% of its filled states, over all its element's atoms, and its marks are the means around their 10% and 90% points. Its count includes its share of the bonds, so a formally empty shell has one too.", "In our tests against measurement (in arXiv:1505.05245 and arXiv:2007.11150), r²SCAN put the d states of Zn and Cd 1.6 to 3.2 eV too high.", "Energies are from the Fermi level, and states are counted down to −12 eV, or −17 for Zn 3d. A shell may have gaps between its marks, so its centre is a mean and needn't be a level. Weight in a distant band can pull a mark far out, and the centre too.", "Densities of states are of both spins, and are converged to about 5%, except beside narrow peaks and in dips. Those at the Fermi level are averaged over about 0.1 eV, so beside a steep edge they take in its tail.", "The empty d shell of Sr is projected on for the shares, and not for the counts.", "The d shell of Sr is wide enough to take in part of the neighbours' states, so its weight at the Fermi level can be too high."], "caution": "Some of these results are doubtful; see the notes after them.", "structure": {"cell": {"a": 4.486, "b": 16.92, "c": 9.219}, "sites": [["Sr", "4a", 0, 0, 0], ["Sr", "4c", 0, 0.2017, 0.25], ["Ag", "4c", 0, 0.5584, 0.25], ["Zn", "4c", 0, 0.3993, 0.25], ["Zn", "8f", 0, 0.1818, 0.613], ["Zn", "8f", 0, 0.343, 0.5123]], "relaxed_in": "r²SCAN", "starting_structure": "a calculated one from the Alexandria database"}, "values": {"filled_shells": {"Ag 4d": {"electrons_per_atom": 9.9, "centre_eV": -5.05, "lower_mark_eV": -5.4, "upper_mark_eV": -4.7}, "Zn 3d": {"electrons_per_atom": 10.0, "centre_eV": -7.37, "lower_mark_eV": -7.8, "upper_mark_eV": -7.0}}, "states_at_the_fermi_level_per_eV_per_atom": 0.47, "mean_states_per_eV_per_atom_in_ranges_from_the_fermi_level": {"−1.5 to 0 eV": 0.4, "−0.3 to 0 eV": 0.51, "0 to 0.3 eV": 0.49, "0 to 1.5 eV": 0.46}, "shares_at_the_fermi_level_percent": {"Sr 4d": 43, "Zn 3d": 1, "Ag 4d": 1, "the rest": 56}, "states_at_the_fermi_level_per_eV_per_atom_of_its_element": {"Sr 4d": 0.8, "Ag 4d": 0.027, "Zn 3d": 0.006}}, "ground_state": {"method": "r²SCAN", "program": "our DFT code", "energy_above_hull_meV_per_atom": 36, "magnetic_order": "none"}, "notes_on_the_results": {"notes": ["Within 1.5 eV of the Fermi level the density of states, per eV and atom and averaged over about 0.1 eV, is highest (0.52) at +0.25 eV. Within 1.5 eV of the Fermi level it is lowest (0.25) at the lower end of that range.", "The rest of the states lies in shells that aren't named, such as most elements' outer s, or in no orbital, as between the atoms. At the Fermi level it is so large that the named shells are a poor description. Most metals' empty p shells aren't projected on, so their neighbours' counts and shares take in part of that weight."]}, "run_times": {"this_property": ["Our DFT code, r²SCAN single point with density of states, 2 runs (16 atoms, 256 k-points, 1,575-point k-mesh for the density of states): 55 to 81 s each on 16 vCPUs (AMD EPYC).", "Of these, the runs added for the analysis of the shells (methods run: r²SCAN) used 22 vCPU-minutes.", "Of these, the runs added for the analysis of the Fermi level (methods run: r²SCAN) used 15 vCPU-minutes.", "A calculation may also rest on runs that weren't added for it."]}}